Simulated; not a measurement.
{"formula": "LaCoF5", "space_group": "C2/c", "property": "infrared spectrum", "method": {"name": "r²SCAN+U (U = 2.3 eV on Co), from the harmonic vibrations at Γ and the Born charges, with those charges from Berry phases, and with the electronic permittivity in HSE06", "program": "dft", "known_error": "In our tests of r²SCAN on 200 measured infrared and Raman lines of 41 crystals, half of the frequencies were within 1.6% and nine in ten within 7%, soft ones worst, but no intensity was compared with a measurement; none of those tests was on a magnet."}, "notes": ["In our tests HSE06's electronic permittivity was 5% below the measured one in MnO, and 7 to 25% below PBEsol+U's in four oxides.", "By symmetry, the optical modes are 8Ag + 10Bg, seen in Raman spectra alone; and 10Au + 11Bu, seen in infrared spectra alone.", "Only a few kinds of bond are examined in naming a mode's motion, so it may also stretch others.", "The lines are at their harmonic, transverse frequencies. Stability away from Γ wasn't calculated. Intensities are areas, averaged over directions and for a mole of the formula as it's written. A relative one has the largest as 100, and is null where symmetry forbids the line. Brackets give the direction of the field that is absorbed. Only the main shares of the kinetic energy are given.", "The remaining notes are on the crystal's structure and ground state.", "In our tests on five chlorides and bromides, the gap in r²SCAN with a U was up to 1.5 eV too narrow. We have tested no fluoride, whose gap may be several eV too narrow.", "r²SCAN+U can choose the wrong magnetic order, or give one to a crystal that really has none."], "caution": "Some of these results are doubtful; see the notes after them.", "structure": {"cell": {"a": 9.355, "b": 6.788, "c": 7.965, "beta": 114.84}, "sites": [["La", "4e", 0, 0.444, 0.25], ["Co", "4a", 0, 0, 0], ["F", "4e", 0, 0.0894, 0.25], ["F", "8f", 0.01, 0.3043, 0.9695], ["F", "8f", 0.2322, 0.0222, 0.6201]], "relaxed_in": "r²SCAN+U (U = 2.3 eV on Co)", "starting_structure": "a calculated one from the Alexandria database"}, "values": {"infrared_active_lines": 21, "strongest_line_cm-1": 443, "its_intensity_km_per_mol": 700, "total_intensity_km_per_mol": 2059, "highest_polar_longitudinal_frequency_cm-1": 591, "lines": [{"frequency_cm-1": 29, "symmetry": "Bg", "relative_intensity": null, "raman_active": true, "kinetic_energy": "F 100%"}, {"frequency_cm-1": 49, "symmetry": "Bg", "relative_intensity": null, "raman_active": true, "kinetic_energy": "F 99%"}, {"frequency_cm-1": 54, "symmetry": "Ag", "relative_intensity": null, "raman_active": true, "kinetic_energy": "F 100%"}, {"frequency_cm-1": 81, "symmetry": "Bu (⊥ b)", "relative_intensity": 8, "raman_active": false, "kinetic_energy": "F 62%, La 28%"}, {"frequency_cm-1": 93, "symmetry": "Au (∥ b)", "relative_intensity": 3, "raman_active": false, "kinetic_energy": "F 92%"}, {"frequency_cm-1": 106, "symmetry": "Bu (⊥ b)", "relative_intensity": 1, "raman_active": false, "kinetic_energy": "F 82%"}, {"frequency_cm-1": 107, "symmetry": "Ag", "relative_intensity": null, "raman_active": true, "kinetic_energy": "La 83%, F 17%"}, {"frequency_cm-1": 123, "symmetry": "Ag", "relative_intensity": null, "raman_active": true, "kinetic_energy": "F 93%"}, {"frequency_cm-1": 132, "symmetry": "Bg", "relative_intensity": null, "raman_active": true, "kinetic_energy": "La 91%"}, {"frequency_cm-1": 134, "symmetry": "Au (∥ b)", "relative_intensity": 8, "raman_active": false, "kinetic_energy": "F 87%"}, {"frequency_cm-1": 141, "symmetry": "Bu (⊥ b)", "relative_intensity": 3, "raman_active": false, "kinetic_energy": "Co 57%, F 37%"}, {"frequency_cm-1": 163, "symmetry": "Bu (⊥ b)", "relative_intensity": 2, "raman_active": false, "kinetic_energy": "F 88%"}, {"frequency_cm-1": 167, "symmetry": "Au (∥ b)", "relative_intensity": 0, "raman_active": false, "kinetic_energy": "F 82%, Co 18%"}, {"frequency_cm-1": 172, "symmetry": "Bg", "relative_intensity": null, "raman_active": true, "kinetic_energy": "F 52%, La 48%"}, {"frequency_cm-1": 172, "symmetry": "Ag", "relative_intensity": null, "raman_active": true, "kinetic_energy": "F 97%"}, {"frequency_cm-1": 177, "symmetry": "Bu (⊥ b)", "relative_intensity": 18, "raman_active": false, "kinetic_energy": "F 76%, La 22%"}, {"frequency_cm-1": 194, "symmetry": "Au (∥ b)", "relative_intensity": 0, "raman_active": false, "kinetic_energy": "Co 79%"}, {"frequency_cm-1": 199, "symmetry": "Bg", "relative_intensity": null, "raman_active": true, "kinetic_energy": "F 60%, La 40%"}, {"frequency_cm-1": 217, "symmetry": "Bu (⊥ b)", "relative_intensity": 1, "raman_active": false, "kinetic_energy": "Co 55%, F 42%"}, {"frequency_cm-1": 217, "symmetry": "Bg", "relative_intensity": null, "raman_active": true, "kinetic_energy": "F 95%"}, {"frequency_cm-1": 237, "symmetry": "Au (∥ b)", "relative_intensity": 0, "raman_active": false, "kinetic_energy": "Co 67%, F 32%"}, {"frequency_cm-1": 246, "symmetry": "Ag", "relative_intensity": null, "raman_active": true, "kinetic_energy": "F 100%"}, {"frequency_cm-1": 256, "symmetry": "Au (∥ b)", "relative_intensity": 2, "raman_active": false, "kinetic_energy": "Co 43%, F 37%, La 20%"}, {"frequency_cm-1": 261, "symmetry": "Bu (⊥ b)", "relative_intensity": 44, "raman_active": false, "kinetic_energy": "F 74%, Co 17%"}, {"frequency_cm-1": 261, "symmetry": "Bg", "relative_intensity": null, "raman_active": true, "kinetic_energy": "F 93%"}, {"frequency_cm-1": 265, "symmetry": "Bu (⊥ b)", "relative_intensity": 0, "raman_active": false, "kinetic_energy": "Co 63%, La 19%, F 18%"}, {"frequency_cm-1": 293, "symmetry": "Au (∥ b)", "relative_intensity": 2, "raman_active": false, "kinetic_energy": "F 80%, Co 16%"}, {"frequency_cm-1": 302, "symmetry": "Ag", "relative_intensity": null, "raman_active": true, "kinetic_energy": "F 93%"}, {"frequency_cm-1": 309, "symmetry": "Bg", "relative_intensity": null, "raman_active": true, "kinetic_energy": "F 100%", "motion": "stretches Co–F"}, {"frequency_cm-1": 312, "symmetry": "Au (∥ b)", "relative_intensity": 61, "raman_active": false, "kinetic_energy": "F 65%, Co 33%", "motion": "stretches Co–F"}, {"frequency_cm-1": 324, "symmetry": "Bu (⊥ b)", "relative_intensity": 26, "raman_active": false, "kinetic_energy": "F 86%", "motion": "stretches Co–F"}, {"frequency_cm-1": 351, "symmetry": "Ag", "relative_intensity": null, "raman_active": true, "kinetic_energy": "F 100%", "motion": "stretches Co–F"}, {"frequency_cm-1": 361, "symmetry": "Bg", "relative_intensity": null, "raman_active": true, "kinetic_energy": "F 96%", "motion": "stretches Co–F"}, {"frequency_cm-1": 377, "symmetry": "Au (∥ b)", "relative_intensity": 5, "raman_active": false, "kinetic_energy": "F 94%", "motion": "stretches Co–F"}, {"frequency_cm-1": 393, "symmetry": "Bu (⊥ b)", "relative_intensity": 5, "raman_active": false, "kinetic_energy": "F 88%", "motion": "stretches Co–F"}, {"frequency_cm-1": 443, "symmetry": "Bu (⊥ b)", "relative_intensity": 100, "raman_active": false, "kinetic_energy": "F 83%", "motion": "stretches Co–F"}, {"frequency_cm-1": 504, "symmetry": "Bg", "relative_intensity": null, "raman_active": true, "kinetic_energy": "F 96%", "motion": "stretches Co–F"}, {"frequency_cm-1": 510, "symmetry": "Au (∥ b)", "relative_intensity": 2, "raman_active": false, "kinetic_energy": "F 89%", "motion": "stretches Co–F"}, {"frequency_cm-1": 511, "symmetry": "Ag", "relative_intensity": null, "raman_active": true, "kinetic_energy": "F 100%", "motion": "stretches Co–F"}]}, "ground_state": {"method": "r²SCAN+U", "program": "dft", "energy_above_hull_meV_per_atom": 106, "magnetic_order": "antiferromagnetic"}, "notes_on_the_results": {"notes": ["The Born charges, as means over directions and each element's atoms, are 3.87 for La, 2.30 for Co and −1.24 for F. A line's dipole needn't follow from the mean Born charges, since their principal values run from −2.37 to −0.61 for F.", "The lowest vibration at Γ, at 29 cm⁻¹, is too near zero to tell whether the crystal would distort."]}, "run_times": {"this_property": ["r²SCAN+U finite-difference Γ-point phonons with their ground state (14 atoms, 45 k-points, spin-polarised): 12 min on 16 vCPUs (Intel Xeon).", "r²SCAN+U single point with Berry-phase polarisation, 22 runs (14 atoms, 48 k-points, spin-polarised): 16 to 43 s each on 16 vCPUs, summing to 10 min.", "HSE06 single point (14 atoms, 15 k-points, spin-polarised): 3.7 min on 16 vCPUs (Intel Xeon).", "HSE06 DFPT permittivity and Born charges with their ground state (14 atoms, 15 k-points, further k-points of its own for the field's response, spin-polarised): 6.1 min on 16 vCPUs (Intel Xeon).", "Together these used 8.7 vCPU-hours."]}}